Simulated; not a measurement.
{"formula": "Ti2GaAl", "space_group": "P4/mmm", "property": "relaxed structure and formation energy", "method": {"name": "r²SCAN", "program": "dft", "known_error": "On alloys and other crystals with few anions or none in our tests, it missed measured formation enthalpies by 0.05 eV per atom and volumes by 1.5% on average. Its competing phases and elements may have used any of our builds. Put on one zero, their energies agreed within 0.13 meV per atom in nine of ten, but about one magnetic run in fifty ended in another state."}, "notes": ["A learned potential took the relaxation's first steps, and DFT finished it. No distortion of lower symmetry was looked for, except any that an order of spins or orbitals brings, so the crystal may be unstable against one.", "The hull is built from a list of measured and predicted phases of these elements, in the same method. Most of those were relaxed by a learned potential and then loosely by DFT, which in a few left the potential's cell as it was.", "In our tests the cohesive energies of 22 transition metals missed by 0.4 eV per atom on average, and a compound carries its elements' errors in proportion.", "The states at the Fermi level are averaged over about 0.1 eV.", "The formation energy is relative to ω-Ti (lower in r²SCAN than its usual form), α-Ga and fcc Al.", "Our list of phases has no other structure of this formula, so none was compared."], "structure": {"cell": {"a": 3.951, "c": 4.025}, "sites": [["Ti", "2e", 0, 0.5, 0.5], ["Ga", "1a", 0, 0, 0], ["Al", "1c", 0.5, 0.5, 0]], "relaxed_in": "r²SCAN", "before_relaxation": {"source": "a calculated one from the Open Quantum Materials Database", "space_group": "P4/mmm", "cell": {"a": 3.964, "c": 4.022}, "sites": [["Ti", "2e", 0, 0.5, 0.5], ["Ga", "1a", 0, 0, 0], ["Al", "1c", 0.5, 0.5, 0]]}}, "values": {"formation_energy_eV_per_atom": -0.488, "energy_above_hull_meV_per_atom": 8, "cohesive_energy_eV_per_atom": 4.44, "band_gap_eV": 0.0, "states_at_fermi_level_per_eV_per_atom": 0.69, "unenhanced_sommerfeld_coefficient_mJ_per_K2_per_mol_of_atoms": 1.63, "density_g_per_cm3": 5.09, "volume_Å3_per_atom": 15.71, "magnetic_order": "none", "dimensions_of_bonding": 3, "is_polar": false, "nearest_neighbours_Å": {"Ga–Al": 2.79, "Ti–Ti": 2.79}, "neighbours": {"Ti": "4 Ti at 2.79 Å, 4 Ga at 2.82 Å and 4 Al at 2.82 Å [cuboctahedron]", "Ga": "4 Al at 2.79 Å and 8 Ti at 2.82 Å [cuboctahedron]", "Al": "4 Ga at 2.79 Å and 8 Ti at 2.82 Å [cuboctahedron]"}, "shortest_distances_of_other_pairs_Å": {"Ga–Ga": 3.95, "Al–Al": 3.95}, "lowest_mixture_of_other_formulas": [{"formula": "Ti5Ga3", "space_group": "I4/mcm", "share_of_atoms": 0.5, "formation_energy_eV_per_atom": -0.507, "structure_is_from": "the Materials Project"}, {"formula": "TiAl2", "space_group": "I4_1/amd", "share_of_atoms": 0.375, "formation_energy_eV_per_atom": -0.471, "structure_is_from": "the Materials Project"}, {"formula": "TiGa", "space_group": "P4/mmm", "share_of_atoms": 0.125, "formation_energy_eV_per_atom": -0.527, "structure_is_from": "the Materials Project"}], "energy_above_that_mixture_meV_per_atom": 8}, "notes_on_the_results": {"notes": ["The relaxed crystal is itself among the listed phases, one from OQMD.", "No lower state came from starting with parallel or opposed spins. The first, coarse run had moments, which died in the relaxation."]}, "run_times": {"relaxation_and_ground_state": ["The learned potential PET-MAD, first guess at the structure, which DFT may not use (4 atoms): 14 s on 4 vCPUs (Intel Xeon).", "r²SCAN single point, 12 runs: from 5 s (4 atoms, 588 k-points, light settings) to 13 s (8 atoms, 245 k-points, spin-polarised, light settings) on 4 vCPUs, summing to 1.7 min.", "r²SCAN relaxation, 2 runs (4 atoms, 588 k-points, spin-polarised, 4 steps): 21 to 26 s each on 4 vCPUs (Intel Xeon).", "r²SCAN relaxation (4 atoms, 3,168 k-points, 4 steps): 9 s on 16 vCPUs (AMD EPYC).", "r²SCAN single point with band energies (4 atoms, 686 k-points, bands at 292 k-points): 8 s on 4 vCPUs (AMD EPYC).", "Together these used 14 vCPU-minutes."]}}